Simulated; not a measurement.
{"formula": "RbAuSe", "space_group": "Cmcm", "property": "point defect", "of": {"defect": "interstitial H"}, "method": {"name": "DD-RSH-CAM supercell at one k-point, with the atoms held where r²SCAN+rVV10 left them after a search in PBEsol, and corrected for its size", "program": "VASP 6.6.1, with our DFT code for the band gap and the permittivities, and pydefect 0.10.1 for the correction", "known_error": "Hydrogen's levels were 0.13 eV from measured ones on average in eight semiconductors."}, "notes": ["Charges from +1 to −1 were calculated, in a supercell of 48 atoms whose images lie 12.6 Å apart. There, at one mean-value k-point, away from Γ, VASP relaxed eleven defect structures with PBEsol, and then, with r²SCAN+rVV10, the best at each charge that the defect held. A relaxation stops, often at its first step in the second functional, once it is predicted to gain under 4 meV more in the first or 8 meV in the second, and that gain is counted. One that runs out of steps may have up to 50 meV left. The size correction (after Kumagai and Oba) uses a static permittivity of 5.3 to 9.5 by axis.", "Only its likeliest places were calculated, so a lower one may have been missed. Only the nearest neighbours are listed, so longer bonds may be left out.", "The remaining notes are on the crystal's structure and ground state.", "The gap in r²SCAN+rVV10 is typically 20 to 30% too narrow, by our tests.", "With spin–orbit coupling a gap in r²SCAN+rVV10 is usually too narrow, so it needn't be nearer the real one than the gap without."], "values": {"host_band_gap_eV": 3.48, "stable_charges": [1, -1], "further_charges_may_be_stable": true, "transition_levels": [{"charges": "+1/-1", "above_valence_band_eV": 1.82, "below_conduction_band_eV": 1.66}]}, "structure": {"cell": {"a": 6.719, "b": 8.348, "c": 6.688}, "sites": [["Rb", "4c", 0, 0.3686, 0.25], ["Au", "4a", 0, 0, 0], ["Se", "4c", 0, 0.788, 0.25]], "relaxed_in": "r²SCAN+rVV10", "starting_structure": "a measured one from the Crystallography Open Database"}, "ground_state": {"method": "r²SCAN+rVV10", "program": "our DFT code", "energy_above_hull_meV_per_atom": 0, "magnetic_order": "none"}, "notes_on_the_results": {"notes": ["VASP then ran DD-RSH-CAM on four of the defect's structures and on the perfect cell, with the atoms held. Those are the states that were stable in r²SCAN or might become so, and the hybrid hasn't tested any other charge. The valence-band top is the perfect cell's highest level, moved by r²SCAN's step from its k-point to the true top, and the gap of 3.5 eV is DD-RSH-CAM's by our DFT code. These values leave out spin–orbit coupling, which narrows the ground state's gap by 0.10 eV. DD-RSH-CAM's share of exact exchange falls from 100% at short range to 22% at long range, which is the inverse of the crystal's electronic permittivity, and is half way between at 0.4 Å. Where a band edge is made of d levels whose shell isn't full, DD-RSH-CAM's gap can be far too wide: by 1 to 3 eV in the monoxides from MnO to NiO (Liu et al., 2020, J. Phys.: Condens. Matter 32, 015502). In our tests it is 0.7 eV too wide in TiO₂, whose shell is empty, and in LiCoO₂, whose cobalt has no moment, it is 6.5 eV where HSE06 gives 4.2.", "As the Fermi level rises through the gap, the defect's charge goes from +1 to −1. (+1/−1) lies 1.82 eV above the valence-band top and 1.66 eV below the conduction-band bottom. It takes more than one electron at once, but there the charge 0 lies 0.06 eV higher, so near that a negative U isn't shown.", "Counting from the valence-band top, the study from r²SCAN+rVV10's energies, in HSE06's gap of 2.7 eV, has (+1/0) at 1.10 eV; (0/−1) at 1.20 eV. That puts (+1/0) 1.55 eV and (0/−1) 1.46 eV below HSE06's conduction-band bottom.", "At a charge of +1, it has 1 Se at 1.57 Å. At a charge of −1, it has 1 Au at 1.60 Å, and one Au atom has moved 1.0 Å off its site."]}, "run_times": {"this_property": ["Our DFT code, r²SCAN DFPT permittivity and Born charges with their ground state (6 atoms, 72 k-points, further k-points of its own for the field's response): 23 s on 4 vCPUs (Intel Xeon 6975P-C).", "Our DFT code, RPA@r²SCAN dielectric matrix at one q-point with its ground state (6 atoms, 4 k-points, 782 empty bands, 150 eV screening cutoff): 26 s on 16 vCPUs (Intel Xeon).", "Our DFT code, DD-RSH-CAM single point (6 atoms, 64 k-points): 29 s on 16 vCPUs (AMD EPYC).", "Our DFT code, DD-RSH-CAM's screened stand-in single point with band energies (6 atoms, 64 k-points, bands at 3 k-points): 48 s on 16 vCPUs (AMD EPYC).", "Our DFT code, r²SCAN single point, 2 runs (6 atoms): 6 s (60 k-points) and 6 s (192 k-points) on 4 vCPUs (AMD EPYC).", "Our DFT code, r²SCAN single point with band energies, 4 runs (6 atoms, 60 k-points): from 6 s to 8 s (both of those: bands at 16 k-points) on 4 vCPUs (AMD EPYC), summing to 29 s.", "Our DFT code, HSE06 single point with band energies (6 atoms, 64 k-points, bands at 3 k-points): 50 s on 16 vCPUs (AMD EPYC).", "Our DFT code, r²SCAN single point with band energies (6 atoms, 108 k-points, bands at 4 k-points): 8 s on 4 vCPUs (AMD EPYC).", "Our DFT code, r²SCAN DFPT Γ-point phonons, permittivity and Born charges with their ground state (6 atoms, 72 k-points, further k-points of its own for the field's response): 24 s on 16 vCPUs (AMD EPYC).", "pydefect, finite-size charge corrections, 18 runs: 2 to 3 s each on 4 vCPUs, summing to 44 s.", "Its runs, timed or not, include those on the perfect crystal, and the semilocal search for the defect's structures."]}}